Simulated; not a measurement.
{"formula": "Ba3CaMo2O9", "space_group": "C2", "property": "effective masses", "method": {"name": "r²SCAN+U without spin–orbit coupling or phonons, as the bare bands' conductivity masses, averaged over each edge's carriers at 300 K", "program": "The DFT code and BoltzTraP2 26.3.1"}, "notes": ["A carrier's mass is the harmonic mean over directions.", "The distance to the next band is the least at one k-point, among the states within 0.1 eV of the edge.", "The moments are held in their order, which a real crystal may have lost at 300 K. Another order, even of nearly the same energy, can halve or double a heavy mass.", "Values are capped at 50 mₑ. A heavier mass is only rough, and the interpolation's noise can make it far too light.", "These masses can depend strongly on the U, and with the same U two codes differed by a quarter in one of our tests. Real carriers in such a crystal may hop as small polarons, which are left out.", "The remaining notes are on the crystal's structure and ground state.", "The gap in r²SCAN+U may be too narrow, but a U on Mo or W can also open a gap in a crystal that is really a metal.", "r²SCAN+U can choose the wrong magnetic order, or give one to a crystal that really has none.", "A U can give moments to a compound with one d electron that really has none, as it does the metal SrVO₃, and VO₂, whose ions really pair.", "With a U, an order of the d orbitals can distort a crystal far more than it really does."], "caution": "Some of these results are doubtful; see the notes after them.", "values": {"electron_mass_mₑ": 2.0, "electron_masses_by_direction_mₑ": {"along b": 0.75, "at 18° from [101]": 5.4, "along [10−1]": "over 50"}, "electron_density_of_states_mass_mₑ": 4.5, "effective_density_of_conduction_states_at_300_K_per_cm3": 2.4e+20, "distance_to_the_next_conduction_band_of_its_spin_eV": 0.33, "hole_mass_mₑ": 3.5, "hole_masses_by_direction_mₑ": {"along b": 2.2, "along c": 3.2, "along a": 11}, "hole_density_of_states_mass_mₑ": 3.0, "effective_density_of_valence_states_at_300_K_per_cm3": 1.3e+20, "distance_to_the_next_valence_band_of_its_spin_eV": 0.14}, "structure": {"cell": {"a": 10.27, "b": 5.846, "c": 7.241, "beta": 90.74}, "sites": [["Ba", "2a", 0, 0, 0], ["Ba", "4c", 0.1671, 0.4936, 0.3319], ["Ca", "2b", 0, 0.996, 0.5], ["Mo", "4c", 0.1653, 0.4944, 0.8327], ["O", "2a", 0, 0.5008, 0], ["O", "4c", 0.0874, 0.263, 0.6848], ["O", "4c", 0.0919, 0.7333, 0.6954], ["O", "4c", 0.1796, 0.9895, 0.3193], ["O", "4c", 0.2452, 0.2808, 0.0043]], "relaxed_in": "r²SCAN+U (U = 2.7 eV on Mo)", "starting_structure": "a calculated one from the Alexandria database"}, "ground_state": {"method": "r²SCAN+U", "program": "dft", "energy_above_hull_meV_per_atom": 10, "magnetic_order": "antiferromagnetic"}, "notes_on_the_results": {"notes": ["Electrons: 0.75 mₑ along b, 5.39 at 18° from [101] and 91 along [10−1], with a harmonic mean of 1.96. Their density-of-states mass, with all bands and valleys, is 4.49 mₑ. At the edge's own wavevector, the next band of its spin lies 0.54 eV higher. Among the states within 0.1 eV of the edge, that vertical distance falls to about 0.33 eV.", "The magnetic cell is twice as large as the crystal's primitive cell. That folds the bands, so the next band can be the same one, brought from another wavevector.", "The remaining notes are on the crystal's structure and ground state.", "The crystal's relaxation began in space group P-3m1 with 15 atoms in the primitive cell, and didn't keep that symmetry."], "on_the_method": {"known_error": "We have no test on magnets or on bands as narrow as its holes', whose masses depend strongly on the functional and the U, and whose real carriers often hop as small polarons."}}, "run_times": {"this_property": ["r²SCAN+U single point with band energies, 6 runs (30 atoms, 90 k-points, spin-polarised): from 40 s (bands at 39 k-points) to 3.7 min (bands at 320 k-points) on 16 vCPUs, summing to 15 min.", "BoltzTraP2, band interpolation and Boltzmann transport (30 atoms, 8 bands, 514 irreducible k-points): 4 s on 4 vCPUs (AMD EPYC).", "Together these used 3.9 vCPU-hours."]}}